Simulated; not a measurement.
{"property": "migration barrier of a dopant or an impurity", "host": "BeO", "host_structure": "wurtzite", "guest": "Hf", "defect": "interstitial Hf", "charge": 4, "unpaired_electrons": 0, "choice_of_charge": "A rough first look in r²SCAN tried the charges +4, +3 and +2. This one was taken as the lowest of those over part of the gap. It needn't be the stable one at a given Fermi level.", "definition": "The highest point of the lowest path that was found on which the guest can travel without end in at least one direction, counted from the defect's lowest form (a form is a relaxed local minimum), at a fixed charge and spin. As for diffusion in equilibrium, the path needn't pass through that form, though a guest that starts there has to get out of it first. The guest may take a host atom's site while that atom stays beside it (within 3.3 Å for the lowest form, unless the path has a lower one, and about 4.6 Å on the way, or 0.3 Å more in the larger cell). It leaves out the energy to form the defect, and any trapping at others.", "method": "Plane-wave PAW DFT in our DFT code, on the host's r²SCAN lattice, with the supercell fixed and all atoms free. Forms were relaxed from many starts and joined by climbing-image elastic bands, in r²SCAN at 420 eV, in 144 sites with one mean-value k-point. The search then went on from its low forms and hops in 432 sites with the Γ point. In all it took 256 relaxations and 251 bands in r²SCAN. r²SCAN's barrier is from single points on the deciding structures, at 520 eV with one mean-value k-point. HSE06's adds to each of those the change from r²SCAN to HSE06 in the 144-site cell, where both relaxed the forms and the bands. HSE06 had no search of its own. The barrier has no spin polarisation. Single points at 420 eV, with the searches' k-points, then tested the lowest form and the highest saddle against r²SCAN's triplet and, if that lay under 2.5 eV above, against a start with opposite spins. Warnings about magnetism can come from those. A charged cell has a uniform background, and no correction, which would nearly cancel in a barrier. There is no zero-point, thermal, spin–orbit or added dispersion term.", "known_errors": "Against measured barriers of interstitials, r²SCAN missed 13 in covalent semiconductors, mostly silicon, by 0.11 eV on average (at worst 0.75 too low); 5 of H, Li and He in TiO₂, SnO₂ and In₂O₃ by 0.42 eV on average (at worst 1.15 too low); and 10 loosely measured ones, most in nitrides, by 0.43 eV on average (at worst 1.15 too low). HSE06 did about as well. None was of a halogen or in HfO₂, ZrO₂ or Al₂O₃, and a measured barrier can include trapping or be along a harder direction. The search can miss a lower form or path. A second one, with other random starts and twice the effort, moved 3 of 97 barriers by over 0.1 eV. VASP, on the same structures, came within 0.02 eV of 18 r²SCAN barriers of closed-shell defects in hosts with a gap, on average, and 0.11 at worst.", "migration_barrier_eV": {"r2SCAN": 2.05, "HSE06": 2.02}, "r2SCAN_barrier_is_for_travel": "within the (0 0 1) plane", "directions": {"about": "These are r²SCAN's as relaxed, and those by extent count from form A. Directions and planes are in the conventional cell, and stand for their equivalents, which together may span more dimensions than one path does. All but the lowest had a lighter search, and so are upper bounds.", "r2SCAN_barriers_by_extent_of_travel_eV": {"within the (0 0 1) plane": 2.05, "in all three dimensions": 2.12}}, "path": {"about": "Structures and energies here are r²SCAN's as relaxed, before the final single points, and energies count from form A. A letter stands for all of a form's copies by symmetry, and a hop may be taken either way. Up to five of the lowest forms are listed, with those on the path. Other atoms than those named may lie well off their sites.", "forms": {"A": {"r2SCAN_energy_eV": 0.0, "is": "Hf on a site of Be, with a displaced Be atom 3.4 Å from it. Nearest to the guest are 4 O at 1.93 to 1.99 Å and 1 O at 2.21 Å."}, "B": {"r2SCAN_energy_eV": 0.03, "is": "Hf on a site of Be, with a displaced Be atom 3.7 Å from it. Nearest to the guest are 4 O at 1.92 to 1.93 Å and 1 O at 2.34 Å."}, "C": {"r2SCAN_energy_eV": 0.04, "is": "Hf on a site of Be, with a displaced Be atom 3.1 Å from it. Nearest to the guest are 4 O at 1.92 to 1.98 Å and 1 O at 2.21 Å."}, "D": {"r2SCAN_energy_eV": 0.14, "is": "Hf on a site of Be, with a displaced Be atom 3.2 Å from it. Nearest to the guest are 4 O at 1.92 to 1.98 Å and 1 O at 2.20 Å."}, "E": {"r2SCAN_energy_eV": 0.18, "is": "Hf on a site of Be, with a displaced Be atom 3.1 Å from it. Nearest to the guest are 5 O at 1.92 to 2.18 Å."}, "F": {"r2SCAN_energy_eV": 0.4, "is": "Hf on a site of Be, with a displaced Be atom 3.2 Å from it. Nearest to the guest are 5 O at 1.92 to 2.17 Å."}, "G": {"r2SCAN_energy_eV": 0.75, "is": "Hf on a site of Be, with a displaced Be atom 2.9 Å from it. Nearest to the guest are 4 O at 1.91 to 1.98 Å and 1 O at 2.21 Å."}, "H": {"r2SCAN_energy_eV": 1.49, "is": "Hf between the sites. Nearest to the guest are 6 O at 1.94 to 2.11 Å."}, "I": {"r2SCAN_energy_eV": 1.94, "is": "Hf between the sites, with a displaced Be atom 2.6 Å from it. Nearest to the guest are 6 O at 1.90 to 2.27 Å."}}, "hops": [{"hop": 1, "between": ["C", "B"], "largest_moves": "Be by 1.3 Å and Be by 1.0 Å", "r2SCAN_energies_along_it_eV": [0.04, 0.18, 0.28, 0.18, 0.03]}, {"hop": 2, "between": ["C", "A"], "largest_moves": "Be by 0.9 Å and Be by 0.7 Å", "r2SCAN_energies_along_it_eV": [0.04, 0.11, 0.19, 0.09, 0.0]}, {"hop": 3, "between": ["D", "A"], "largest_moves": "Be by 1.4 Å and Be by 1.2 Å", "r2SCAN_energies_along_it_eV": [0.14, 0.39, 0.76, 0.58, 0.17, 0.0]}, {"hop": 4, "between": ["I", "D"], "largest_moves": "Be by 2.1 Å, Hf by 1.4 Å, Be by 1.2 Å, Be by 1.1 Å and Be by 1.0 Å", "r2SCAN_energies_along_it_eV": [1.94, 2.05, 1.84, 1.84, 1.67, 1.63, 1.15, 1.05, 0.77, 0.48, 0.14], "is_the_highest": true}, {"hop": 5, "between": ["H", "I"], "largest_moves": "Be by 0.8 Å, Be by 0.7 Å and Hf by 0.4 Å", "r2SCAN_energies_along_it_eV": [1.49, 1.61, 1.81, 1.99, 1.94]}], "a_sequence_of_hops_that_repeats": [1, 1, 2, 3, 4, 5, 5, 4, 3, 2], "at_the_highest_saddle": "Nearest to the guest are 5 O at 1.89 to 2.15 Å."}, "r2SCAN_as_relaxed_by_sites_in_the_supercell_eV": {"144": 2.03, "432": 2.05, "144, for the larger cell's form and saddle": 2.02}, "structures": {"about": "The cells are the host's r²SCAN ones. The atoms are those within 4.5 Å of the guest, in Å from it, as r²SCAN relaxed them. The saddle needn't lie beside the lowest form.", "space_group": "P6_3mc (186)", "conventional_cell_ang": [[2.69, 0.0, 0.0], [-1.345, 2.33, 0.0], [0.0, 0.0, 4.37]], "supercell_ang": [[0.0, 13.979, 0.0], [-12.106, 6.99, 0.0], [0.0, 0.0, 17.479]], "lowest_form": ["Hf 0.00 0.00 0.00", "O 1.67 0.88 -0.37", "O 0.08 -1.89 -0.38", "O -1.63 1.00 -0.30", "O 0.07 -0.03 1.99", "O 0.10 -0.05 -2.21", "Be 1.55 0.79 -2.06", "Be 0.10 -1.73 -2.07", "Be -2.80 -0.04 0.29", "Be -1.29 2.50 0.42", "Be -1.33 -2.51 0.25", "Be 1.52 2.42 0.27", "Be 1.51 -2.50 0.25", "Be 2.92 -0.04 0.25", "Be -1.32 0.77 2.52", "Be 0.08 -1.66 2.48", "Be 1.49 0.78 2.49", "O -2.57 -1.55 -0.31", "O 0.08 3.04 -0.29", "Be -1.21 0.65 -2.75", "O 2.75 -1.58 -0.32", "O -2.63 -0.03 1.89", "O -1.26 -2.37 1.87", "O -1.26 2.31 1.96", "O 1.43 2.30 1.88", "O 1.42 -2.37 1.87", "O 2.78 -0.03 1.87", "Be -2.44 2.00 -1.27", "O -1.33 2.30 -2.49", "Be -2.62 -1.62 -1.98", "Be 0.10 3.10 -1.95", "O -2.65 -0.05 -2.54", "O 1.41 2.31 -2.53", "O -1.28 -2.38 -2.54", "O 1.45 -2.39 -2.53", "O 2.80 -0.04 -2.53", "Be 2.79 -1.60 -1.99", "Be -2.62 -1.60 2.44", "Be 0.11 3.10 2.48", "Be 2.78 -1.59 2.43", "O -2.66 3.10 -0.21", "O -4.03 0.78 -0.34", "O -1.29 -3.98 -0.33", "O 2.81 3.12 -0.32", "O 1.45 -3.98 -0.32", "O 4.18 0.75 -0.32", "O -1.28 0.75 4.11", "O 0.08 -1.60 4.08", "O 1.43 0.75 4.09"], "highest_saddle": ["Hf 0.00 0.00 0.00", "O -0.88 0.52 1.59", "O 0.63 1.43 -1.21", "O -0.81 -1.34 -1.22", "O 0.45 -1.75 1.17", "O 1.71 0.50 1.21", "O 1.78 -1.02 -1.19", "O -1.93 1.20 -0.83", "Be 0.58 -2.09 -1.15", "Be -0.93 -1.19 1.95", "Be 0.57 1.41 1.95", "Be -0.87 1.53 -1.86", "Be 1.97 0.60 -1.54", "Be 1.87 -1.06 1.74", "Be -2.21 -1.95 -0.54", "Be 0.61 2.94 -0.50", "O -2.16 -1.83 1.12", "O 0.51 2.82 1.14", "Be -0.86 -1.11 -2.85", "Be -2.27 1.32 1.80", "O -0.80 0.55 -3.13", "Be -3.42 0.46 -0.51", "Be -2.16 2.80 -0.42", "Be 1.91 -1.16 -2.92", "O -3.51 0.49 1.15", "O 3.29 1.30 -1.21", "O -0.85 -1.10 3.47", "O 0.53 1.31 3.48", "O -2.17 2.84 1.19", "Be 3.25 -1.85 -0.53", "O -0.79 3.52 -1.12", "O -3.46 -1.08 -1.09", "Be 3.19 1.27 1.63", "O 0.56 -3.57 -1.18", "O 3.17 -1.82 1.09", "O 1.93 0.48 -3.25", "Be 0.51 -3.41 1.64", "O 0.54 -1.89 -3.29", "Be 0.56 1.27 -3.61", "O 1.86 -1.07 3.35", "Be -3.54 -1.06 1.68", "Be -0.86 0.51 3.94", "Be -0.84 3.62 1.70", "O -2.17 -3.46 -1.10", "O 1.91 3.63 -1.10", "O -2.22 1.29 3.42", "Be 3.25 2.84 -0.56", "Be -0.84 -4.25 -0.55", "Be 0.54 -1.87 3.91", "Be 1.89 0.49 3.91", "O -2.17 -1.86 -3.32", "O -0.82 -4.17 1.09", "Be -2.18 -3.43 1.65", "O 3.20 2.80 1.08", "Be -2.19 1.21 -3.61", "Be 1.89 3.62 1.67", "O 0.54 2.85 -3.36"]}, "warnings_in_any_run_including_those_set_aside": {"cutoff_below_recommended": "The cutoff of 420 eV is below the recommended 500 eV.", "changed_orbitals": "An atom's p, d or f electrons moved to other orbitals or atoms between two SCF runs.", "neb_end_point": "The last end point is at least 0.050 eV higher than another geometry on the same side of the energy maximum, so the barrier from this end point is underestimated.", "neb_electronic_states": "The barrier may be based on energies from two different electronic states.", "barrier_in_doubt": "The path is highest at an end point, so it has no barrier, to the accuracy of force_tolerance."}, "run_times": ["a first look at one charge, with several r²SCAN relaxations side by side, in our DFT code (145 atoms): 429 s on 16 vCPUs (AMD EPYC).", "a stretch of the search, which is many r²SCAN relaxations and elastic bands, in our DFT code, 7 runs (145 to 433 atoms): 1,074 to 8,498 s each on 16 vCPUs (AMD EPYC).", "r²SCAN single point, in our DFT code, 2 runs (145 atoms): 27 s each on 16 vCPUs (AMD EPYC).", "r²SCAN single point, at the higher cutoff and on the finer mesh, in our DFT code, 9 runs (433 atoms): 68 to 113 s each on 16 vCPUs (AMD EPYC).", "relaxations in r²SCAN and then in HSE06, in our DFT code, 3 runs (145 atoms): 95 to 108 s each on 16 vCPUs (AMD EPYC).", "elastic bands in r²SCAN and then in HSE06, with their ends' relaxations, in our DFT code, 6 runs (145 atoms): 307 to 520 s each on 16 vCPUs (AMD EPYC).", "HSE06 single point, in our DFT code (145 atoms): 56 s on 16 vCPUs (AMD EPYC).", "r²SCAN single points that test a closed shell against spin-polarised states, in our DFT code, 3 runs (145 to 433 atoms): 50 to 225 s each on 16 vCPUs (AMD EPYC)."]}